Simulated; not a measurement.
{"series": "Ca on Mg's site in different crystals", "what_changes": "the host, in order of its band gap", "about": "These values are gathered from the members' own records, and the series may have further members that aren't given here. A pair of members is compared in the methods that have both. The methods disagree on it if two put it in opposite orders, each by more than any stated margin, and it's otherwise too close to tell if one is within that margin. Signs are counted likewise. A percentage is null where the mean size is within the margin. Agreement between methods doesn't show that they're right.", "quantities": [{"quantity": "the donor level, at which it stops being positive, in eV below the conduction-band bottom", "methods_and_checks": ["Each member is one guest atom in a supercell at one k-point, corrected for the cell's size, and usually by a larger cell in r²SCAN, which in narrow gaps has four. With VASP its structures were searched for in PBEsol and relaxed in r²SCAN, with rVV10 where that is named. The hybrids HSE06 and DD-RSH-CAM, in our DFT code, start mainly from those and from each other's, and r²SCAN's levels are set against HSE06's band edges, so the three aren't independent. Spin–orbit coupling is left out. Where an element has several sites, members may be on different ones. A value that isn't settled is left out, and the members' own records have further doubts. On 104 measured levels r²SCAN was 14% of the gap off on average, which passed our mark. It missed on 3d metals on a site and in Ge. On 105 measured levels HSE06 was 13% of the gap off on average, which passed our mark. It missed on 3d metals on a site, on interstitials and in Ge. On 98 measured levels DD-RSH-CAM was 16% of the gap off on average, which passed our mark. It missed on 3d metals on a site, on interstitials, in Ge, on single acceptors, on interstitial hydrogen and on 3d metals. The tests of the method as it's run here weren't blind: the calculation, and our rules for which values count, were refined after results on those cases had been seen, though nothing was fitted to them. In earlier blind tests against measurement, all three passed our mark on hydrogen and missed it on single donors, and r²SCAN passed it on 3d metals and missed it on single acceptors. A level in the gap is never negative, so the tally of signs says nothing here."], "members": [{"member": "MgZn7Se8 (F-43m)", "note": "It is (+2/0) in DD-RSH-CAM. None was found in r²SCAN and HSE06.", "DD-RSH-CAM": 3.05}, {"member": "MgZn3Se4 (P-43m)", "note": "None was found in each method."}, {"member": "Mg3CdTe4 (P-43m)", "note": "It is (+2/0) in DD-RSH-CAM. None was found in r²SCAN+rVV10 and HSE06.", "DD-RSH-CAM": 3.35}, {"member": "MgZnSe2 (P-4m2)", "note": "It is (+2/0) in DD-RSH-CAM. None was found in r²SCAN+rVV10 and HSE06.", "DD-RSH-CAM": 3.51}, {"member": "MgZnO2 (Pmc2_1)", "note": "It rests on a trapped carrier's orbital in r²SCAN. None was found in HSE06.", "r²SCAN": 3.57, "DD-RSH-CAM": 4.5}, {"member": "MgO (Fm-3m)", "note": "None was found in r²SCAN. It isn't settled in HSE06 and DD-RSH-CAM."}, {"member": "MgAl2O4 (Fd-3m)", "note": "It rests on a trapped carrier's orbital in r²SCAN. It isn't settled in HSE06.", "r²SCAN": 6.19, "DD-RSH-CAM": 7.74}, {"member": "MgF2 (P4_2/mnm)", "note": "None was found in r²SCAN. It isn't settled in HSE06 and DD-RSH-CAM."}], "agreement": {"margin": 0.05, "r²SCAN against DD-RSH-CAM": {"on_each_member's_sign": {"agree": 2, "disagree": 0}, "on_each_pair's_order": {"agree": 1, "disagree": 0}, "mean_difference": -1.24, "mean_absolute_difference_as_percent_of_the_mean_size": 20.3, "mean_absolute_difference_in_changes_between_members_as_percent_of_their_mean_size": 19.1}}}, {"quantity": "formation energy from the elements at 0 K, with the Fermi level in mid-gap, in eV", "methods_and_checks": ["The guest comes from its element at 0 K, and any atom that it replaces returns to its own, so no compound limits their chemical potentials. The Fermi level is in the middle of HSE06's gap, and each method has its own lowest charge there. The elements have r²SCAN's structures and magnetic orders in each method, but for weak moments and moves worth under 0.05 eV, and any change that r²SCAN found in a larger supercell is added in each. Unless it's noted otherwise, the r²SCAN and rev-vdW-DF2 values are VASP's, shifted by our DFT code's difference from it on single points in r²SCAN. The HSE06 value comes from the same code and supercells as its levels, with no dispersion forces. The rev-vdW-DF2 value comes from single points in VASP on r²SCAN's structures and spins, at each charge within 0.5 eV of the lowest in r²SCAN. HSE06's and rev-vdW-DF2's formation energies haven't been checked against measurements."], "members": [{"member": "MgZn7Se8 (F-43m)", "r²SCAN": -0.37, "HSE06": -0.3, "rev-vdW-DF2": -0.26}, {"member": "MgZn3Se4 (P-43m)", "r²SCAN": -0.52, "HSE06": -0.45, "rev-vdW-DF2": -0.41}, {"member": "Mg3CdTe4 (P-43m)", "r²SCAN+rVV10": -0.89, "HSE06": -0.81, "rev-vdW-DF2": -0.74}, {"member": "MgZnSe2 (P-4m2)", "r²SCAN+rVV10": -0.62, "HSE06": -0.52, "rev-vdW-DF2": -0.48}, {"member": "MgZnO2 (Pmc2_1)", "r²SCAN": 0.01, "HSE06": 0.1, "rev-vdW-DF2": 0.01}, {"member": "MgO (Fm-3m)", "r²SCAN": 0.63, "rev-vdW-DF2": 0.53}, {"member": "MgAl2O4 (Fd-3m)", "r²SCAN": 0.72, "rev-vdW-DF2": 0.69}, {"member": "MgF2 (P4_2/mnm)", "r²SCAN": -0.43, "rev-vdW-DF2": -0.33}], "agreement": {"margin": 0.1, "all methods": {"on_each_member's_sign": {"agree": 7, "disagree": 0, "too_close_to_tell": 1}, "on_each_pair's_order": {"agree": 18, "disagree": 0, "too_close_to_tell": 4}}, "r²SCAN against rev-vdW-DF2": {"on_each_member's_sign": {"agree": 5, "disagree": 0, "too_close_to_tell": 1}, "on_each_pair's_order": {"agree": 12, "disagree": 0, "too_close_to_tell": 3}, "mean_difference": -0.0317, "mean_absolute_difference_as_percent_of_the_mean_size": 20.2, "mean_absolute_difference_in_changes_between_members_as_percent_of_their_mean_size": 18.8}, "HSE06 against rev-vdW-DF2": {"on_each_member's_sign": {"agree": 4, "disagree": 0, "too_close_to_tell": 1}, "on_each_pair's_order": {"agree": 9, "disagree": 0, "too_close_to_tell": 1}, "mean_difference": -0.02, "mean_absolute_difference_as_percent_of_the_mean_size": 14.7, "mean_absolute_difference_in_changes_between_members_as_percent_of_their_mean_size": 18.6}, "r²SCAN+rVV10 against rev-vdW-DF2": {"on_each_member's_sign": {"agree": 2, "disagree": 0}, "on_each_pair's_order": {"agree": 1, "disagree": 0}, "mean_difference": -0.145, "mean_absolute_difference_as_percent_of_the_mean_size": 23.8, "mean_absolute_difference_in_changes_between_members_as_percent_of_their_mean_size": 3.8}}}]}